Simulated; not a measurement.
{"formula": "Fe2Rh5Ir5", "space_group": "P-1", "property": "relaxed structure and formation energy", "method": {"name": "r²SCAN", "program": "our DFT code", "known_error": "On magnetic metals in our tests, it missed measured formation enthalpies by 0.08 eV per atom and volumes by 2% on average. Its competing phases and elements may have used any of our builds. Put on one zero, their energies agreed within 0.13 meV per atom in nine of ten, but about one magnetic run in fifty ended in another state."}, "notes": ["A learned potential took the relaxation's first steps, and DFT finished it. No distortion of lower symmetry was looked for, except any that an order of spins or orbitals brings, so the crystal may be unstable against one.", "The values with spin–orbit coupling rest on a further run, with no atom moved and the spins started along c. All the others leave it out. In our tests on six compounds, our DFT code and VASP differed by 0.01 eV per atom on average in the coupling's effect on the formation energy.", "The hull is built from a list of measured and predicted phases of these elements, in the same method. Most of those were relaxed by a learned potential and then loosely by DFT, which in a few left the potential's cell as it was.", "In our tests the cohesive energies of 22 transition metals missed by 0.4 eV per atom on average, and a compound carries its elements' errors in proportion.", "The states at the Fermi level are averaged over about 0.1 eV.", "A label such as Rh1 counts that element's sites, in the structure's order.", "The formation energy is relative to ferromagnetic bcc Fe, fcc Rh and fcc Ir.", "Our list of phases has no other structure of this formula, so none was compared.", "r²SCAN puts the magnetic metals Cr, Fe and Co too low in energy beside many of their compounds, so one that has been made can seem unstable, most of all where that element is among its competing phases. In our tests, the formation energies of CoSb, Co₂P, Zr₂Co, HfCo₂, FeGe, FeSi and Cr₃Si lay about 0.1 to 0.2 eV per atom above measured ones, but those of Pt's alloys with Cr or Fe (CrPt₃, FePt, FePt₃ and Fe₃Pt) lay about as far below.", "r²SCAN can give a metal moments that are too large, or that the real one lacks, and can choose the wrong order."], "structure": {"cell": {"a": 4.654, "b": 4.661, "c": 8.903, "alpha": 94.7, "beta": 95.23, "gamma": 119.98}, "sites": [["Fe", "2i", 0.0879, 0.412, 0.2507], ["Rh", "1a", 0, 0, 0], ["Rh", "2i", 0.1618, 0.8302, 0.4998], ["Rh", "2i", 0.4175, 0.0788, 0.2497], ["Ir", "1h", 0.5, 0.5, 0.5], ["Ir", "2i", 0.2503, 0.2563, 0.7495], ["Ir", "2i", 0.3319, 0.6622, 0.9986]], "relaxed_in": "r²SCAN", "before_relaxation": {"source": "a calculated one from the Alexandria database", "space_group": "P-1", "cell": {"a": 4.684, "b": 4.69, "c": 8.966, "alpha": 94.69, "beta": 95.15, "gamma": 119.95}, "sites": [["Fe", "2i", 0.0844, 0.4172, 0.2502], ["Rh", "1a", 0, 0, 0], ["Rh", "2i", 0.1613, 0.8293, 0.4996], ["Rh", "2i", 0.4167, 0.0829, 0.2497], ["Ir", "1h", 0.5, 0.5, 0.5], ["Ir", "2i", 0.2544, 0.255, 0.7499], ["Ir", "2i", 0.3285, 0.6606, 0.9986]]}}, "values": {"formation_energy_eV_per_atom": -0.068, "energy_above_hull_meV_per_atom": 29, "cohesive_energy_eV_per_atom": 6.08, "band_gap_eV": 0.0, "states_at_fermi_level_per_eV_per_atom": 0.95, "unenhanced_sommerfeld_coefficient_mJ_per_K2_per_mol_of_atoms": 2.24, "density_g_per_cm3": 16.0, "volume_Å3_per_atom": 13.73, "magnetic_order": "antiferromagnetic", "kind_of_order_is_decided_in_this_method": true, "net_moment_μB_per_formula_unit": 0.0, "formation_energy_with_spin_orbit_eV_per_atom": -0.078, "band_gap_with_spin_orbit_eV": 0.0, "states_at_fermi_level_with_spin_orbit_per_eV_per_atom": 0.92, "dimensions_of_bonding": 3, "is_polar": false, "nearest_neighbours_Å": {"Fe–Ir": 2.66, "Ir–Ir": 2.66, "Rh–Ir": 2.66, "Fe–Rh": 2.67}, "neighbours": {"Fe": "6 Ir at 2.66 to 2.70 Å and 6 Rh at 2.67 to 2.71 Å [cuboctahedron]", "Rh1": "8 Ir (2 at 2.67, 2 at 2.69 and 4 at 2.70 Å), 2 Fe at 2.68 Å and 2 Rh at 2.69 Å [cuboctahedron]", "Rh2": "5 Ir at 2.66 to 2.71 Å, 5 Rh at 2.67 to 2.73 Å and 2 Fe at 2.67 and 2.71 Å [cuboctahedron]", "Rh3": "3 Fe (1 at 2.67, 1 at 2.69 and 1 at 2.70 Å), 6 Ir at 2.68 to 2.71 Å and 3 Rh (1 at 2.68 and 2 at 2.69 Å) [cuboctahedron]", "Ir1": "2 Fe at 2.66 Å, 8 Rh (2 at 2.67, 4 at 2.70 and 2 at 2.71 Å) and 2 Ir at 2.67 Å [cuboctahedron]", "Ir2": "6 Rh at 2.66 to 2.71 Å, 3 Ir (1 at 2.66, 1 at 2.67 and 1 at 2.70 Å) and 3 Fe (1 at 2.67 and 2 at 2.70 Å) [cuboctahedron]", "Ir3": "5 Ir at 2.66 to 2.72 Å, 5 Rh at 2.67 to 2.70 Å and 2 Fe at 2.69 and 2.70 Å [cuboctahedron]"}, "lowest_mixture_of_other_formulas": [{"formula": "RhIr2", "space_group": "Immm", "share_of_atoms": 0.611, "formation_energy_eV_per_atom": -0.027, "structure_is_from": "Alexandria"}, {"formula": "FeRh", "space_group": "Pm-3m", "share_of_atoms": 0.315, "formation_energy_eV_per_atom": -0.235, "structure_is_from": "the Materials Project"}, {"formula": "FeRh6Ir", "space_group": "Fm-3m", "share_of_atoms": 0.074, "formation_energy_eV_per_atom": -0.083, "structure_is_by_analogy": true}], "energy_above_that_mixture_meV_per_atom": 29}, "run_times": {"relaxation_and_ground_state": ["The learned potential PET-OMat, first guess at the structure, which DFT may not use (12 atoms): 18 s on 4 vCPUs (AMD EPYC).", "Our DFT code, r²SCAN single point (12 atoms, 75 k-points, spin-polarised): 41 s on 4 vCPUs (Intel Xeon).", "Our DFT code, r²SCAN single point, 23 runs: from 11 s (12 atoms, 288 k-points, spin-polarised, light settings) to 2.9 min (24 atoms, 360 k-points, spin-polarised) on 16 vCPUs, summing to 21 min.", "Our DFT code, r²SCAN relaxation, 4 runs (spin-polarised): from 35 s (12 atoms, 256 k-points, 5 steps) to 3.0 min (24 atoms, 126 k-points, 5 steps) on 16 vCPUs, summing to 7.4 min.", "Our DFT code, r²SCAN single point with band energies (24 atoms, 360 k-points, bands at 292 k-points, spin-polarised): 7.2 min on 16 vCPUs (Intel Xeon).", "Our DFT code, r²SCAN single point with density of states (24 atoms, 72 k-points, 576-point k-mesh for the density of states, spin-polarised): 3.0 min on 16 vCPUs (Intel Xeon).", "Our DFT code, r²SCAN+SOC single point with density of states (24 atoms, 72 k-points, 576-point k-mesh for the density of states): 7.6 min on 16 vCPUs (AMD EPYC).", "Together these used 12 vCPU-hours."]}}